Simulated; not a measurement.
{"formula": "Re3As7", "space_group": "Im-3m", "property": "shifts of the vibrations at Γ with pressure", "method": {"name": "harmonic modes at Γ, from force constants by perturbation theory in r²SCAN, in cells with 2% less and more volume, with the shape and atoms relaxed", "program": "The DFT code, with our own scripts for the modes and their slopes", "known_error": "In our only test on a metal, Sb, the slope was nearly twice the measured one, while in 14 insulators without moments, half of 62 measured slopes, all under 10 cm⁻¹ per GPa, were met within 0.4."}, "notes": ["A Grüneisen parameter is −d ln ν/d ln V, and a slope is that times the frequency over the bulk modulus, both at zero pressure and 0 K.", "In our tests, two codes' Grüneisen parameters differed by up to 0.15 for lines above 170 cm⁻¹, and mostly by up to 0.4 for those from 90 to 150, and none under 90 was compared. For a line near 90 cm⁻¹ that pressure softens fast, they were −5.9 and −4.4.", "In our tests on 20 non-magnetic metals in r²SCAN, 1.5 times the k-points along each axis changed the highest line's Grüneisen parameter by 3% or less in 18, and by 10 and 14% in the other two.", "The k-points can move a metal's low modes far: in our tests a denser mesh raised one by half in one metal, and made a large imaginary one real in another.", "The values leave out spin–orbit coupling."], "caution": "Some of these results are doubtful; see the notes after them.", "values": {"highest_mode_slope_cm-1_per_GPa": 2.5, "highest_mode_gruneisen_parameter": 1.6, "least_gruneisen_parameter_of_modes_from_50_cm-1": 0.1, "modes": [{"frequency_cm-1": 87, "symmetry": "A2u", "allowed_in": "neither Raman nor infrared", "gruneisen_parameter": 0.1, "slope_cm-1_per_GPa": 0.0, "kinetic_energy_and_motion": "As 100%"}, {"frequency_cm-1": 112, "symmetry": "T2g", "allowed_in": "Raman", "gruneisen_parameter": 2.1, "slope_cm-1_per_GPa": 1.4, "kinetic_energy_and_motion": "Re 84%, As 16%"}, {"frequency_cm-1": 114, "symmetry": "T1u", "allowed_in": "infrared", "gruneisen_parameter": 1.3, "slope_cm-1_per_GPa": 0.9, "kinetic_energy_and_motion": "Re 81%, As 19%"}, {"frequency_cm-1": 118, "symmetry": "T1g", "allowed_in": "neither Raman nor infrared", "gruneisen_parameter": 0.5, "slope_cm-1_per_GPa": 0.3, "kinetic_energy_and_motion": "Re 68%, As 32%"}, {"frequency_cm-1": 124, "symmetry": "T2u", "allowed_in": "neither Raman nor infrared", "gruneisen_parameter": 2.0, "slope_cm-1_per_GPa": 1.4, "kinetic_energy_and_motion": "Re 71%, As 29%"}, {"frequency_cm-1": 155, "symmetry": "Eg", "allowed_in": "Raman", "gruneisen_parameter": 1.3, "slope_cm-1_per_GPa": 1.2, "kinetic_energy_and_motion": "Re 56%, As 44%"}, {"frequency_cm-1": 160, "symmetry": "T1g", "allowed_in": "neither Raman nor infrared", "gruneisen_parameter": 1.2, "slope_cm-1_per_GPa": 1.1, "kinetic_energy_and_motion": "As 99%"}, {"frequency_cm-1": 171, "symmetry": "T1u", "allowed_in": "infrared", "gruneisen_parameter": 1.27, "slope_cm-1_per_GPa": 1.3, "kinetic_energy_and_motion": "As 84%, Re 16%"}, {"frequency_cm-1": 173, "symmetry": "T2u", "allowed_in": "neither Raman nor infrared", "gruneisen_parameter": 1.33, "slope_cm-1_per_GPa": 1.3, "kinetic_energy_and_motion": "As 78%, Re 22%"}, {"frequency_cm-1": 180, "symmetry": "A1g", "allowed_in": "Raman", "gruneisen_parameter": 2.06, "slope_cm-1_per_GPa": 2.2, "kinetic_energy_and_motion": "Re 97%"}, {"frequency_cm-1": 182, "symmetry": "T2g", "allowed_in": "Raman", "gruneisen_parameter": 1.39, "slope_cm-1_per_GPa": 1.5, "kinetic_energy_and_motion": "As 91%"}, {"frequency_cm-1": 184, "symmetry": "Eu", "allowed_in": "neither Raman nor infrared", "gruneisen_parameter": 1.79, "slope_cm-1_per_GPa": 1.9, "kinetic_energy_and_motion": "As 100%"}, {"frequency_cm-1": 196, "symmetry": "T1u", "allowed_in": "infrared", "gruneisen_parameter": 1.25, "slope_cm-1_per_GPa": 1.4, "kinetic_energy_and_motion": "As 73%, Re 27%"}, {"frequency_cm-1": 204, "symmetry": "A2g", "allowed_in": "neither Raman nor infrared", "gruneisen_parameter": 2.71, "slope_cm-1_per_GPa": 3.2, "kinetic_energy_and_motion": "As 100%; stretches Re–As"}, {"frequency_cm-1": 217, "symmetry": "T1g", "allowed_in": "neither Raman nor infrared", "gruneisen_parameter": 1.79, "slope_cm-1_per_GPa": 2.3, "kinetic_energy_and_motion": "As 69%, Re 31%; stretches Re–As"}, {"frequency_cm-1": 223, "symmetry": "T2g", "allowed_in": "Raman", "gruneisen_parameter": 1.46, "slope_cm-1_per_GPa": 1.9, "kinetic_energy_and_motion": "As 100%"}, {"frequency_cm-1": 228, "symmetry": "Eg", "allowed_in": "Raman", "gruneisen_parameter": 2.67, "slope_cm-1_per_GPa": 3.5, "kinetic_energy_and_motion": "As 61%, Re 39%; stretches Re–As"}, {"frequency_cm-1": 228, "symmetry": "T1u", "allowed_in": "infrared", "gruneisen_parameter": 1.75, "slope_cm-1_per_GPa": 2.3, "kinetic_energy_and_motion": "As 96%; stretches Re–As"}, {"frequency_cm-1": 231, "symmetry": "T2g", "allowed_in": "Raman", "gruneisen_parameter": 1.77, "slope_cm-1_per_GPa": 2.4, "kinetic_energy_and_motion": "As 92%; stretches As–As"}, {"frequency_cm-1": 235, "symmetry": "T2u", "allowed_in": "neither Raman nor infrared", "gruneisen_parameter": 1.77, "slope_cm-1_per_GPa": 2.4, "kinetic_energy_and_motion": "As 93%; stretches Re–As and As–As"}, {"frequency_cm-1": 254, "symmetry": "T1u", "allowed_in": "infrared", "gruneisen_parameter": 2.16, "slope_cm-1_per_GPa": 3.2, "kinetic_energy_and_motion": "As 80%, Re 20%; stretches Re–As"}, {"frequency_cm-1": 266, "symmetry": "A1g", "allowed_in": "Raman", "gruneisen_parameter": 1.75, "slope_cm-1_per_GPa": 2.7, "kinetic_energy_and_motion": "As 97%; stretches As–As"}, {"frequency_cm-1": 273, "symmetry": "Eg", "allowed_in": "Raman", "gruneisen_parameter": 1.6, "slope_cm-1_per_GPa": 2.5, "kinetic_energy_and_motion": "As 95%; stretches Re–As"}], "bulk_modulus_GPa": 172}, "structure": {"cell": {"a": 8.794}, "sites": [["Re", "12e", 0.3407, 0, 0], ["As", "12d", 0.25, 0, 0.5], ["As", "16f", 0.1659, 0.1659, 0.1659]], "relaxed_in": "r²SCAN", "starting_structure": "a measured one from the Crystallography Open Database"}, "ground_state": {"method": "r²SCAN", "program": "dft", "energy_above_hull_meV_per_atom": 29, "magnetic_order": "none"}, "notes_on_the_results": {"notes": ["If it's really a metal, free electrons largely hide the infrared lines.", "A separate calculation of its harmonic spectrum, by frozen waves, found no imaginary mode at its own wavevectors."]}, "run_times": {"this_property": ["r²SCAN relaxation in a fixed cell, 3 runs (20 atoms, 7×7×7 k-mesh): from 13 s (2 steps) to 29 s (4 steps) on 16 vCPUs (Intel Xeon), summing to 70 s.", "r²SCAN DFPT Γ-point phonons with their ground state, 3 runs (20 atoms, 7×7×7 k-mesh): 75 to 83 min each on 16 vCPUs (Intel Xeon), summing to 4.0 h.", "Together these used 64 vCPU-hours."]}}